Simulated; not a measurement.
{"formula": "VPd6Te", "space_group": "P4/mmm", "property": "altermagnetism and spin splitting", "method": {"name": "r²SCAN", "program": "dft", "known_error": "Its classing of a given order agreed with a second analysis for all 137 antiferromagnets in our tests, so it is as sure as the calculated order and structure."}, "notes": ["In the calculated order, spins are opposed in all of the V–V pairs at 3.96 Å and in none at 5.60 Å. The real crystal's pattern can be another.", "The values leave out spin–orbit coupling.", "The remaining notes are on the crystal's structure and ground state.", "r²SCAN can give a metal moments that are too large, or that the real one lacks, and can choose the wrong order."], "caution": "The crystal's structure or ground state is in some doubt; see the notes after the results.", "structure": {"cell": {"a": 3.959, "c": 7.997}, "sites": [["V", "1a", 0, 0, 0], ["Pd", "1c", 0.5, 0.5, 0], ["Pd", "1d", 0.5, 0.5, 0.5], ["Pd", "4i", 0, 0.5, 0.2336], ["Te", "1b", 0, 0, 0.5]], "relaxed_in": "r²SCAN", "starting_structure": "a calculated one from the Alexandria database"}, "values": {"is_altermagnet": false, "largest_spin_moment_within_a_sphere_μB": 1.78}, "ground_state": {"method": "r²SCAN", "program": "dft", "energy_above_hull_meV_per_atom": 54, "magnetic_order": "antiferromagnetic", "kind_of_order_is_decided_in_this_method": false}, "notes_on_the_results": {"notes": ["It isn't an altermagnet, since a translation takes one spin's atoms to the other's, which makes the two spins' bands the same at every k-point. None of the orders that were searched is one.", "The remaining notes are on the crystal's structure and ground state.", "The magnetic order is undecided, since the lowest states are too close to rank with confidence."]}}